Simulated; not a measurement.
{"formula": "Ni3AuAl2", "space_group": "P4/mmm", "property": "plasma frequency and Fermi velocity", "method": {"name": "r²SCAN", "program": "The DFT code and BoltzTraP2 26.3.1", "known_error": "In our tests on 28 metals, its plasma frequencies missed the measured ones by 13% in the median and were mostly too high, most of all in the magnets Fe and FeSn, at 1.7 and 2.6 times the measured."}, "notes": ["BoltzTraP2 interpolated the bands from 1598 irreducible k-points. The sums over the Fermi surface are at 300 K, without spin–orbit coupling. The plasma frequency is Drude's, unscreened. All electrons are taken to have one mean free path λ, which isn't calculated. Correlations that make electrons heavier are left out."], "values": {"plasma_frequency_eV": 5.71, "rms_fermi_velocity_1e5_m_per_s": 5.69, "resistivity_times_mean_free_path_1e-16_ohm_m2": 8.93, "lowest_plasma_frequency_eV": 5.33, "highest_plasma_frequency_eV": 5.89, "resistivity_times_mean_free_path_along_best_axis_1e-16_ohm_m2": 8.4, "resistivity_times_mean_free_path_along_worst_axis_1e-16_ohm_m2": 10.2}, "structure": {"cell": {"a": 2.881, "c": 8.992}, "sites": [["Ni", "1a", 0, 0, 0], ["Ni", "2g", 0, 0, 0.3059], ["Au", "1d", 0.5, 0.5, 0.5], ["Al", "2h", 0.5, 0.5, 0.1597]], "relaxed_in": "r²SCAN", "starting_structure": "a calculated one from the Alexandria database"}, "ground_state": {"method": "r²SCAN", "program": "dft", "energy_above_hull_meV_per_atom": 45, "magnetic_order": "none"}, "notes_on_the_results": {"notes": ["The plasma frequency is 5.89 eV in the ab plane and 5.33 along c, with a root mean square of 5.71. On their own k-mesh, these sums have 0.48 states per eV and atom at the Fermi level.", "The resistivity times λ is 8.40 × 10⁻¹⁶ Ω m² in the ab plane and 10.2 along c, with a harmonic mean of 8.93."]}, "run_times": {"this_property": ["r²SCAN single point with band energies, 5 runs (6 atoms, 588 k-points): from 11 s (bands at 110 k-points) to 20 s (bands at 320 k-points) on 4 vCPUs (AMD EPYC), summing to 80 s.", "r²SCAN single point with band energies, 2 runs (6 atoms, 588 k-points): 10 s (bands at 612 k-points) and 17 s (bands at 1,598 k-points) on 16 vCPUs (AMD EPYC).", "BoltzTraP2, band interpolation and Boltzmann transport, 4 runs (6 atoms, 6 bands): from 9 s (110 irreducible k-points) to 24 s (1,598 irreducible k-points) on 4 vCPUs (AMD EPYC), summing to 55 s.", "Together these used 16 vCPU-minutes."]}}